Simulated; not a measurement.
{"formula": "Cu3NbS4", "space_group": "P-43m", "property": "relaxed structure and ground state", "method": {"name": "vdW-DF3-opt2", "program": "VASP 6.6.1", "in_general": "The crystal is relaxed with density functional theory in VASP, a plane-wave PAW code, using vdW-DF3-opt2, a nonlocal van der Waals functional, with spin. DFT starts from a learned potential's guess (PET-MAD or PET-OMat) where that lies near the starting structure, and from the starting structure too where the guess goes far. A few collinear magnetic orders are tried wherever a moment survives, and the relaxation keeps the starting symmetry unless such an order lowers it. All this is at 0 K, for perfectly ordered crystals, without zero-point energy, spin–orbit coupling or a Hubbard U. VASP gives the energies, forces and stresses, and our own optimiser moves the atoms and the cell, with the stress corrected for the finite cutoff."}, "structure": {"cell": {"a": 5.457}, "sites": [["Cu", "3c", 0, 0.5, 0.5], ["Nb", "1b", 0.5, 0.5, 0.5], ["S", "4e", 0.254, 0.254, 0.254]], "relaxed_in": "vdW-DF3-opt2", "starting_structure": "a measured one from the Crystallography Open Database", "before_relaxation": {"space_group": "P-43m", "cell": {"a": 5.5}, "sites": [["Cu", "3c", 0, 0.5, 0.5], ["Nb", "1b", 0.5, 0.5, 0.5], ["S", "4e", 0.2574, 0.2574, 0.2574]]}}, "values": {"volume_Å3_per_atom": 20.31, "density_g_per_cm3": 4.21, "formation_energy_eV_per_atom": -0.625, "band_gap_eV": 1.63, "least_direct_gap_eV": 2.06, "magnetic_order": "none"}, "measured": ["Measured at 294 K: a = 5.500 Å (Kars et al., Acta Crystallographica E, 2005; COD 2206580). The relaxed volume is 2.3% smaller. In the measured cell, the relaxed fractional coordinates put every atom within 0.04 Å of its measured place."], "notes_on_the_results": {"notes": ["Relaxed Cu₃NbS₄: space group P-43m, 8 atoms in the primitive cell, 20.31 Å³ per atom, 4.21 g/cm³", "Neighbours: Cu has 4 S at 2.35 Å and 2 Nb at 2.73 Å [CuS₄ tetrahedron]. Nb has 4 S at 2.32 Å and 6 Cu at 2.73 Å [NbS₄ tetrahedron]. S has 1 Nb at 2.32 Å and 3 Cu at 2.35 Å. The shortest Cu–Cu distance is 3.86 Å.", "Formation energy: −0.625 eV per atom, from fcc Cu (space group Fm-3m), bcc Nb (space group Im-3m) and orthorhombic S₈ (space group Fddd).", "Magnetism: no moments survive from a start with parallel spins.", "Band gap (vdW-DF3-opt2): 1.63 eV, indirect, from R to X. The least direct gap is 2.06 eV, at X."]}, "run_times": {"this_calculation": ["VASP, vdW-DF3-opt2 single point, 2 runs (8 atoms): 38 s (128 k-points) and 55 s (32 k-points, spin-polarised, light settings) on 16 vCPUs (AMD EPYC).", "The learned potential PET-OMat, finite-difference Hessian to precondition DFT's relaxation (8 atoms): 9 s on 4 vCPUs (AMD EPYC).", "VASP, vdW-DF3-opt2 relaxation (8 atoms, 32 k-points, 4 steps): 87 s on 16 vCPUs (AMD EPYC).", "VASP, vdW-DF3-opt2 single point with band energies (8 atoms, 54 k-points, bands at 71 k-points): 48 s on 16 vCPUs (Intel Xeon).", "Together these used 61 vCPU-minutes."]}}